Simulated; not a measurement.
{"step": "COH* → OH* + C*", "face": "IrSi(011)", "about": "Part of a network of reactions for the thermal atomic layer deposition of IrSi on itself. The slab was cut from the crystal at rev-vdW-DF2's lattice (a = 5.556, b = 3.295, c = 6.265 Å), and is 7.4 Å thick, with its lowest 50% of atoms held and Si outermost. In rev-vdW-DF2 it had the lowest surface energy, by only 1 to 3%, of 38 endings of 9 low-index faces that aren't polar, each in its smallest cell, at chemical potentials midway between those of the film's equilibria with its two neighbouring solids. In rev-vdW-DF2's tests of this slab with Cl, CO and an adatom, a finer k-mesh than the energies' moved an energy of adsorption by up to 0.03 eV (1.6%), and more held layers by 0.07 eV (4.1%), where the percentages are of those energies' mean size.", "method": "Plane-wave PAW DFT in our DFT code. rev-vdW-DF2 made the structures and vibrations, from starts that learned potentials proposed, and r²SCAN+rVV10, optB88-vdW and RPBE are single points on those structures. optB88-vdW is close kin to rev-vdW-DF2, so their agreement shows little, and RPBE has no dispersion, so it binds large fragments too weakly. A star marks what is adsorbed. Each fragment is alone in its cell on a clean face, where a film that grows is crowded and rough. Energies are electronic, with no zero-point energy unless they say so. The slab is Ir48Si48, with its lowest 48 atoms held, in a cell of 1.57 nm² by 22.5 Å, with a dipole correction. Its k-mesh is 2×2 shifted for structures and 2×2 shifted for energies, which are extrapolated from a Gaussian smearing of 0.2 eV. Each energy had a search for lower electronic states. rev-vdW-DF2's also tested for a magnet, and the other methods have spin only where it found one. Wavenumbers are with the slab held still, so by the reduced mass the stretch of a bond to one of its atoms is too low, by up to about half where that atom is much the lighter. Reactants and products are each at their lowest found, and apart, from runs that aren't among those timed here. Atoms count as bonded within 1.22 times the sum of their covalent radii plus 0.1 Å, and hollows of different stacking aren't told apart.", "search": "The learned potential PET-MAD began 18 scans and 40 guesses with the bonds half made, and refined the lowest, which it also tried at 24 other places. Another learned potential climbed from 32 copies of the lowest tops. DFT tried 4 of the lowest paths, and a lower one may exist. Moves between sites and conformers are taken to be faster than the step. One calculator jumped between all these structures, which is the likely cause of any warning on its trajectory's energy.", "known_errors": ["Against 15 barriers of small molecules on Ru, Rh, Ir and NiAl, derived from measurements (three are those of functionals that match molecular beams, one of them RPBE), the mean absolute error was 0.41 eV (46% of the mean size) in rev-vdW-DF2, 0.50 (55%) in r²SCAN+rVV10, 0.35 (39%) in optB88-vdW and 0.16 (18%) in RPBE. On average rev-vdW-DF2 put the 7 from the gas 0.56 eV (77%) too low, the 5 splittings on the surface 0.29 eV (31%) too low and the 3 recombinations 0.28 eV (22%) too high. In rev-vdW-DF2, 29 differences between them of over 0.2 eV (0.87 on average) were 58% off, and 86% had the right sign. So rev-vdW-DF2 missed our pass mark (0.2 eV and 25%, with differences under 50% off and 85% right in sign). RPBE met it. Trends between faces are barely tested. No measured case had a halogen, a precursor or a large ligand, or was on Mo or a silicide.", "A random 162 steps were searched again on PET-MAD alone, about three times as hard and from another seed. In rev-vdW-DF2 its top was over 0.1 eV lower (about 14% of a typical barrier) in 24, and that much higher in 11. Only 10 of the lower ones were converged saddles that lead to the products, and those were at most 0.5 eV lower.", "As a test of the program alone, VASP made r²SCAN+rVV10 single points on the same structures for 1099 steps of smaller fragments without spin. Its barriers differed from our DFT code's by a mean 0.004 eV (0.6% of their mean size), and by at most 0.03."], "outcome": "The top is a saddle that was converged on DFT's forces, with a negative curvature along its mode. DFT relaxations from its two sides gave the structures before and after it. Those could stop at 0.05 eV/Å, so either may be a shelf and no true minimum.", "top_above_the_reactants_eV": {"rev-vdW-DF2": 0.96, "r²SCAN+rVV10": 1.03, "optB88-vdW": 0.94, "RPBE": 1.07, "range": "0.13 eV, 13% of their mean size (0.09 eV without RPBE)"}, "reaction_energy_eV": {"rev-vdW-DF2": -0.27, "r²SCAN+rVV10": -0.56, "optB88-vdW": -0.22, "RPBE": -0.24, "range": "0.34 eV, 105% of their mean size (0.34 eV without RPBE)", "signs": "agree"}, "rates": {"about": "By transition-state theory, at kT/h over the highest in free energy of the top and the two sides, with no tunnelling, diffusion or count of equivalent paths. Where two fragments meet, a constant is per site, and is to be multiplied by both coverages. The adsorbate's atoms vibrate harmonically on a rigid slab, with imaginary modes and those under 50 cm⁻¹ raised to that, which understates the entropy of what is loosely bound.", "°C": [200, 300, 400], "forward": {"rev-vdW-DF2_zero_point_change_to_the_top_eV": -0.08, "rev-vdW-DF2_prefactor_over_the_top_at_300_°C_per_s": "3.2e+12", "log10_rate_constant_per_s": {"rev-vdW-DF2": [3.0, 4.7, 5.9], "r²SCAN+rVV10": [2.3, 4.1, 5.4], "optB88-vdW": [3.3, 4.9, 6.1], "RPBE": [1.9, 3.8, 5.1], "range": [1.4, 1.1, 1.0], "range_without_RPBE": [1.0, 0.8, 0.7]}}, "backward": {"rev-vdW-DF2_zero_point_change_to_the_top_eV": -0.01, "rev-vdW-DF2_prefactor_over_the_top_at_300_°C_per_s": "2.0e+12", "log10_rate_constant_per_s": {"rev-vdW-DF2": [-0.7, 1.6, 3.2], "r²SCAN+rVV10": [-4.6, -1.7, 0.4], "optB88-vdW": [0.1, 2.2, 3.7], "RPBE": [-1.6, 0.9, 2.6], "range": [4.7, 3.9, 3.3], "range_without_RPBE": [4.7, 3.9, 3.3]}}}, "in_rev-vdW-DF2": {"apart": {"COH*": "C to 2 Ir", "C*": "C to 2 Ir and 2 Si", "OH*": "O to 1 Si"}, "along_the_path": {"before": {"eV_against_the_top_on_the_structures_mesh": -0.95, "parting_C1–O2_Å": 1.31, "bonded": "C to 2 Ir"}, "top": {"eV_against_the_top_on_the_structures_mesh": 0.0, "parting_C1–O2_Å": 1.75, "bonded": "C to 2 Ir; O to 1 Si"}, "after": {"eV_against_the_top_on_the_structures_mesh": -0.99, "parting_C1–O2_Å": 3.11, "bonded": "C to 2 Ir; O to 1 Si"}}, "at_the_top": {"bonds_to_the_slab_Å": {"C1–Ir(s)": [1.92, 1.98], "O2–Si(s)": [1.83]}, "own_bonds_Å": {"C1–O2": 1.75, "O2–H3": 0.98}, "bader_charge_e": -0.72, "bader_charges_e": {"C1": -0.15, "O2": -1.15, "H3": 0.57}, "work_function_eV": {"clean": 4.95, "with_it": 4.85}, "d_band_centre_of_the_bonded_atoms_when_clean_eV": -2.11, "largest_move_of_a_slab_atom_Å": 0.37, "wavenumbers_cm-1": "358i 181 306 445 485 568 669 919 3506", "structure_Å": "C1 0.00 0.00 0.86; O2 -1.49 -0.52 1.62; H3 -1.43 -1.48 1.84; Ir(s) -0.52 1.05 -0.66; Ir(s) 1.40 -0.87 -0.23; Si(s) -2.50 -0.21 0.12"}}, "run_times": ["a search for a fragment's poses with the learned potential PET-MAD (99 atoms): 191 s on 16 vCPUs (AMD EPYC).", "a search for a step's saddles with the learned potential PET-MAD (99 atoms): 895 s on 16 vCPUs (AMD EPYC).", "rev-vdW-DF2 search for a saddle and its ends in our DFT code, with the learned potential PET-MAD choosing the steps, 2 runs (99 atoms): 674 to 1,338 s each on 16 vCPUs (AMD EPYC, Intel Xeon).", "rev-vdW-DF2 relaxation of a slab in our DFT code (96 atoms): 55 s on 16 vCPUs (AMD EPYC).", "rev-vdW-DF2 single point on a slab in our DFT code, with a search for lower electronic states, 3 runs (96 to 99 atoms): 24 to 567 s each on 16 vCPUs (AMD EPYC, Intel Xeon).", "r²SCAN+rVV10 single point on a slab in our DFT code, with a search for lower electronic states, 2 runs (96 to 99 atoms): 101 to 126 s each on 16 vCPUs (AMD EPYC).", "optB88-vdW single point on a slab in our DFT code, with a search for lower electronic states, 2 runs (96 to 99 atoms): 24 to 168 s each on 16 vCPUs (AMD EPYC, Intel Xeon).", "RPBE single point on a slab in our DFT code, with a search for lower electronic states, 2 runs (96 to 99 atoms): 22 to 79 s each on 16 vCPUs (AMD EPYC, Intel Xeon).", "searches for saddles and their ends with a learned potential, and not DFT (99 atoms): 27 s on one shared H100.", "rev-vdW-DF2 force constants of an adsorbate by finite differences in our DFT code (99 atoms): 317 s on 16 vCPUs (AMD EPYC)."]}